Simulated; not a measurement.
{"formula": "LiDyZrS4", "space_group": "Imma", "property": "relaxed structure and formation energy", "method": {"name": "r²SCAN", "program": "our DFT code", "known_error": "On compounds of trivalent lanthanides with 4f in the core in our tests, it missed measured volumes by 1.5% and five formation enthalpies by 0.1 eV per atom on average. Its competing phases and elements may have used any of our builds. Put on one zero, their energies agreed within 0.13 meV per atom in nine of ten, but about one magnetic run in fifty ended in another state."}, "notes": ["A learned potential took the relaxation's first steps, and DFT finished it. No distortion of lower symmetry was looked for, except any that an order of spins or orbitals brings, so the crystal may be unstable against one.", "The hull is built from a list of measured and predicted phases of these elements, in the same method. Most of those were relaxed by a learned potential and then loosely by DFT, which in a few left the potential's cell as it was.", "A label such as S1 counts that element's sites, in the structure's order.", "Our list of phases has no other structure of this formula, so none was compared.", "Dy is calculated as trivalent, with its 4f electrons held in the core, so their moment and levels are left out. Its PAW file is pslibrary's, regenerated with an added f projector that was set by agreement with VASP.", "Holding 4f in the core leaves false steps in formation energy from one lanthanide to the next. The energy above the hull mostly cancels these steps. A frozen 4f shell overstates the lanthanides' contraction. In our r²SCAN tests against measured cells, insulators' volumes were typically 2% too large with Pr or Nd and 1 to 2% too small with Dy to Tm, against 0.5% too large with Y, La or Lu.", "The gap in r²SCAN is typically 20 to 30% too narrow, by our tests."], "values": {"formation_energy_eV_per_atom": -1.989, "energy_above_hull_meV_per_atom": 4, "band_gap_eV": 1.48, "gap_is_direct": true, "least_direct_gap_eV": 1.48, "density_g_per_cm3": 3.97, "volume_Å3_per_atom": 23.22, "magnetic_order_without_4f_moments": "none", "dimensions_of_bonding": 3, "is_polar": false, "nearest_neighbours_Å": {"Li–S": 2.44, "Zr–S": 2.56, "Dy–S": 2.71}, "neighbours": {"Li": "4 S (2 at 2.44 and 2 at 2.57 Å) [LiS₄ tetrahedron, angles 104 to 113°]", "Dy": "6 S (4 at 2.71 and 2 at 2.74 Å) [DyS₆ octahedron, angles 84 to 96°]", "Zr": "6 S (2 at 2.56 and 4 at 2.60 Å) [ZrS₆ octahedron, angles 87 to 93°]", "S1": "1 Li at 2.57 Å, 2 Zr at 2.60 Å and 1 Dy at 2.74 Å", "S2": "1 Li at 2.44 Å, 1 Zr at 2.56 Å and 2 Dy at 2.71 Å"}, "shortest_distances_of_other_pairs_Å": {"Zr–Zr": 3.78, "Dy–Zr": 3.86, "Dy–Dy": 3.93}, "lowest_mixture_of_other_formulas": [{"formula": "Dy2ZrS5", "space_group": "Pnma", "share_of_atoms": 0.571, "formation_energy_eV_per_atom": -2.19, "structure_is_from": "the Materials Project"}, {"formula": "Li2ZrS3", "space_group": "C2/m", "share_of_atoms": 0.429, "formation_energy_eV_per_atom": -1.732, "structure_is_by_analogy": true}], "energy_above_that_mixture_meV_per_atom": 4}, "structure": {"cell": {"a": 7.561, "b": 7.858, "c": 10.942}, "sites": [["Li", "4e", 0, 0.25, 0.6213], ["Dy", "4a", 0, 0, 0], ["Zr", "4c", 0.25, 0.25, 0.25], ["S", "8h", 0, 0.0232, 0.2496], ["S", "8i", 0.2459, 0.25, 0.016]], "relaxed_in": "r²SCAN", "before_relaxation": {"source": "a calculated one from the Alexandria database", "space_group": "Imma", "cell": {"a": 7.576, "b": 7.899, "c": 10.987}, "sites": [["Li", "4e", 0, 0.25, 0.6216], ["Dy", "4a", 0, 0, 0], ["Zr", "4c", 0.25, 0.25, 0.25], ["S", "8h", 0, 0.0227, 0.2496], ["S", "8i", 0.2458, 0.25, 0.0159]]}}, "notes_on_the_results": {"notes": ["Through its 4 S, Li shares corners with 6 Dy and 6 Zr. Through its 6 S, Dy shares edges with 2 Dy and 4 Zr, and corners with 6 Li. Through its 6 S, Zr shares edges with 4 Dy and 2 Zr, and corners with 6 Li.", "The formation energy is relative to bcc Li, hcp Dy (taken without spin, though weak 5d moments would lower that metal by about 20 meV per atom in r²SCAN with 4f frozen), ω-Zr (lower in r²SCAN than its usual form) and orthorhombic S₈.", "No moments survive from a start with parallel spins.", "The band gap is direct, at Γ."]}, "run_times": {"relaxation_and_ground_state": ["The learned potential PET-OMat, first guess at the structure, which DFT may not use (14 atoms): 12 s on 4 vCPUs (AMD EPYC).", "Our DFT code, r²SCAN single point, 2 runs (14 atoms): 20 s (3×3×3 k-mesh, spin-polarised) and 33 s (5×5×5 k-mesh) on 4 vCPUs (Intel Xeon).", "Our DFT code, r²SCAN relaxation (14 atoms, 3×3×3 k-mesh, 6 steps): 23 s on 4 vCPUs (Intel Xeon).", "Our DFT code, r²SCAN single point with band energies (14 atoms, 3×3×3 k-mesh, bands at 54 k-points): 8 s on 16 vCPUs (Intel Xeon).", "Our DFT code, r²SCAN single point with band energies (14 atoms, 3×3×3 k-mesh, bands at 4 k-points): 13 s on 4 vCPUs (Intel Xeon).", "Together these used 8.9 vCPU-minutes."]}}